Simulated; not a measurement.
{"formula": "Sr2TiO4", "space_group": "I4/mmm", "property": "the band gap in LAK, TASK, mTASK or HLE17, semilocal stand-ins for a hybrid", "method": {"name": "a meta-GGA made for gaps, starting from the crystal as relaxed in r²SCAN", "program": "VASP 6.6.1", "settings": {"functional": "HLE17"}, "run_in": "HLE17", "in_general": "Each meta-GGA is self-consistent on the ground state's structure and magnetic order, without spin–orbit coupling. In our tests against measured gaps, mean errors for s–p semiconductors and wide-gap insulators were: TASK +0.1 and −0.5 eV, mTASK +0.4 and +0.5, LAK −0.2 and −2.4, HLE17 −0.3 and −1.7, and r²SCAN −0.6 and −2.5. All were low for oxides with empty d shells, and TASK averaged −0.7 in oxides and fluorides. VASP gives the levels, and our own scripts find the band edges. Any check in GPAW calls Libxc through a wrapper of our own for LAK and HLE17, and makes some of its PAW files afresh.", "caveats": ["HLE17's authors scaled its exchange and correlation empirically, partly to match semiconductors' measured band gaps, and this crystal may have been among those used."]}, "values": {"band_gap_in_HLE17_in_eV": 2.13, "excess_of_the_least_direct_gap_over_the_band_gap_in_HLE17_in_eV": 0.22}, "structure": {"cell": {"a": 3.889, "c": 12.586}, "sites": [["Sr", "4e", 0, 0, 0.3547], ["Ti", "2a", 0, 0, 0], ["O", "4c", 0, 0.5, 0], ["O", "4e", 0, 0, 0.1578]], "relaxed_in": "r²SCAN", "starting_structure": "a measured one from the Crystallography Open Database"}, "notes_on_the_results": {"notes": ["Band gap in HLE17, by VASP, on the structure that r²SCAN gave: 2.13 eV, indirect, from the zone-boundary point k = (0.5, 0.5, 0) to Γ. The least direct gap is 2.35 eV, at Γ. Here k is in the reciprocal axes of the conventional cell.", "Band gap in r²SCAN itself, by our DFT code in the ground state: 2.43 eV, indirect, from the zone-boundary point k = (0.5, 0.5, 0) to Γ."]}, "run_times": {"this_calculation": ["VASP, HLE17 ground state and band-edge search (7 atoms, 100 k-points): 73 s on 16 vCPUs (AMD EPYC)."]}}